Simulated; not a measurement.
{"formula": "Sr2Rh4PdSb3", "space_group": "P-4m2", "property": "relaxed structure and formation energy", "method": {"name": "r²SCAN", "program": "dft", "known_error": "On compounds other than oxides and halides in our tests, it missed measured formation enthalpies by 0.06 eV per atom and volumes by 1.6% on average. Its competing phases and elements may have used any of our builds. Put on one zero, their energies agreed within 0.13 meV per atom in nine of ten, but about one magnetic run in fifty ended in another state."}, "notes": ["A learned potential took the relaxation's first steps, and DFT finished it. No distortion of lower symmetry was looked for, except any that an order of spins or orbitals brings, so the crystal may be unstable against one.", "The values with spin–orbit coupling rest on a further run, with no atom moved. All the others leave it out.", "The hull is built from a list of measured and predicted phases of these elements, in the same method. Most of those were relaxed by a learned potential and then loosely by DFT, which in a few left the potential's cell as it was.", "In our tests the cohesive energies of 22 transition metals missed by 0.4 eV per atom on average, and a compound carries its elements' errors in proportion.", "The states at the Fermi level are averaged over about 0.1 eV.", "A label such as Rh1 counts that element's sites, in the structure's order.", "Our list of phases has no other structure of this formula, so none was compared."], "structure": {"cell": {"a": 4.415, "c": 10.883}, "sites": [["Sr", "2g", 0, 0.5, 0.2588], ["Rh", "1a", 0, 0, 0], ["Rh", "1b", 0.5, 0.5, 0], ["Rh", "2g", 0, 0.5, 0.6321], ["Pd", "1c", 0.5, 0.5, 0.5], ["Sb", "1d", 0, 0, 0.5], ["Sb", "2g", 0, 0.5, 0.8681]], "relaxed_in": "r²SCAN", "before_relaxation": {"source": "a calculated one from the Alexandria database", "space_group": "P-4m2", "cell": {"a": 4.445, "c": 10.958}, "sites": [["Sr", "2g", 0, 0.5, 0.2586], ["Rh", "1a", 0, 0, 0], ["Rh", "1b", 0.5, 0.5, 0], ["Rh", "2g", 0, 0.5, 0.6327], ["Pd", "1c", 0.5, 0.5, 0.5], ["Sb", "1d", 0, 0, 0.5], ["Sb", "2g", 0, 0.5, 0.8681]]}}, "values": {"formation_energy_eV_per_atom": -0.69, "energy_above_hull_meV_per_atom": 16, "cohesive_energy_eV_per_atom": 4.4, "band_gap_eV": 0.0, "states_at_fermi_level_per_eV_per_atom": 0.79, "unenhanced_sommerfeld_coefficient_mJ_per_K2_per_mol_of_atoms": 1.85, "density_g_per_cm3": 8.29, "volume_Å3_per_atom": 21.21, "magnetic_order": "none", "formation_energy_with_spin_orbit_eV_per_atom": -0.686, "band_gap_with_spin_orbit_eV": 0.0, "states_at_fermi_level_with_spin_orbit_per_eV_per_atom": 0.78, "dimensions_of_bonding": 3, "is_polar": false, "nearest_neighbours_Å": {"Rh–Sb": 2.57, "Rh–Pd": 2.63, "Sr–Rh": 3.34}, "neighbours": {"Sr": "8 Rh (4 at 3.34 and 4 at 3.58 Å), 6 Sb (4 at 3.41 and 2 at 3.43 Å) and 2 Pd at 3.43 Å", "Rh1 and Rh2": "4 Sb at 2.63 Å, 4 Rh at 3.12 Å and 4 Sr at 3.58 Å", "Rh3": "3 Sb (1 at 2.57 and 2 at 2.63 Å), 2 Pd at 2.63 Å and 4 Sr at 3.34 Å", "Pd": "4 Rh at 2.63 Å, 4 Sb at 3.12 Å and 4 Sr at 3.43 Å [distorted cuboctahedron]", "Sb1": "4 Rh at 2.63 Å, 4 Pd at 3.12 Å and 4 Sr at 3.43 Å [distorted cuboctahedron]", "Sb2": "5 Rh (1 at 2.57 and 4 at 2.63 Å) and 4 Sr at 3.41 Å"}, "lowest_mixture_of_other_formulas": [{"formula": "SrRh3Sb2", "space_group": "C2/m", "share_of_atoms": 0.6, "formation_energy_eV_per_atom": -0.67, "structure_is_from": "Alexandria"}, {"formula": "SrPdSb", "space_group": "P-6m2", "share_of_atoms": 0.3, "formation_energy_eV_per_atom": -1.013, "structure_is_by_analogy": true}, {"formula": "Rh", "share_of_atoms": 0.1}], "energy_above_that_mixture_meV_per_atom": 16}, "notes_on_the_results": {"notes": ["The formation energy is relative to fcc Sr (ferromagnetic in r²SCAN, unlike the real metal; the moments lower that metal by about 8 meV per Sr atom), fcc Rh, fcc Pd (ferromagnetic in r²SCAN, unlike the real metal; the moments lower that metal by about 10 meV per Pd atom) and rhombohedral Sb.", "No lower state came from starting with parallel or opposed spins."]}, "run_times": {"relaxation_and_ground_state": ["The learned potential PET-MAD, first guess at the structure, which DFT may not use (10 atoms): 10 s on 4 vCPUs (Intel Xeon).", "r²SCAN single point, 16 runs: from 11 s (10 atoms, 144 k-points, light settings) to 58 s (20 atoms, 72 k-points, spin-polarised, light settings) on 4 vCPUs (AMD EPYC), summing to 7.7 min.", "r²SCAN single point (20 atoms, 72 k-points, spin-polarised, light settings): 33 s on 16 vCPUs (AMD EPYC).", "r²SCAN relaxation (10 atoms, 196 k-points, 5 steps): 12 s on 16 vCPUs (AMD EPYC).", "r²SCAN single point with band energies (10 atoms, 200 k-points, bands at 121 k-points): 15 s on 16 vCPUs (AMD EPYC).", "r²SCAN single point with density of states (10 atoms, 147 k-points, 1,176-point k-mesh for the density of states): 16 s on 16 vCPUs (AMD EPYC).", "r²SCAN+SOC single point with density of states (10 atoms, 147 k-points, 1,176-point k-mesh for the density of states): 55 s on 16 vCPUs (AMD EPYC).", "Together these used 67 vCPU-minutes."]}}